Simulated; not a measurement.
{"formula": "PdGeBi", "space_group": "C2/m", "property": "relaxed structure and formation energy", "method": {"name": "r²SCAN", "program": "our DFT code", "known_error": "On compounds other than oxides and halides in our tests, it missed measured formation enthalpies by 0.06 eV per atom and volumes by 1.6% on average. Its competing phases and elements may have used any of our builds. Put on one zero, their energies agreed within 0.13 meV per atom in nine of ten, but about one magnetic run in fifty ended in another state."}, "notes": ["A learned potential took the relaxation's first steps, and DFT finished it. No distortion of lower symmetry was looked for, except any that an order of spins or orbitals brings, so the crystal may be unstable against one.", "The values with spin–orbit coupling rest on a further run, with no atom moved. All the others leave it out. In our tests on six compounds, our DFT code and VASP differed by 0.01 eV per atom on average in the coupling's effect on the formation energy.", "The hull is built from a list of measured and predicted phases of these elements, in the same method. Most of those were relaxed by a learned potential and then loosely by DFT, which in a few left the potential's cell as it was.", "In our tests the cohesive energies of 22 transition metals missed by 0.4 eV per atom on average, and a compound carries its elements' errors in proportion.", "Without spin–orbit coupling, which lowers free atoms of Tl, Pb, Bi and Po, the cohesive energy is too high.", "The states at the Fermi level are averaged over about 0.1 eV.", "The formation energy is relative to fcc Pd (ferromagnetic in r²SCAN, unlike the real metal; the moments lower that metal by about 10 meV per Pd atom), diamond Ge and rhombohedral Bi.", "Our list of phases has no other structure of this formula, so none was compared."], "structure": {"cell": {"a": 8.777, "b": 4.039, "c": 7.644, "beta": 97.08}, "sites": [["Pd", "4i", 0.1856, 0, 0.2652], ["Ge", "4i", 0.3664, 0, 0.5488], ["Bi", "4i", 0.1343, 0, 0.866]], "relaxed_in": "r²SCAN", "before_relaxation": {"source": "a calculated one from the Alexandria database", "space_group": "C2/m", "cell": {"a": 8.901, "b": 4.091, "c": 7.624, "beta": 97.17}, "sites": [["Pd", "4i", 0.1856, 0, 0.2636], ["Ge", "4i", 0.3679, 0, 0.5512], ["Bi", "4i", 0.1324, 0, 0.8623]]}}, "values": {"formation_energy_eV_per_atom": -0.168, "energy_above_hull_meV_per_atom": 110, "cohesive_energy_eV_per_atom": 3.59, "band_gap_eV": 0.0, "states_at_fermi_level_per_eV_per_atom": 0.34, "unenhanced_sommerfeld_coefficient_mJ_per_K2_per_mol_of_atoms": 0.81, "density_g_per_cm3": 9.59, "volume_Å3_per_atom": 22.41, "magnetic_order": "none", "formation_energy_with_spin_orbit_eV_per_atom": -0.149, "band_gap_with_spin_orbit_eV": 0.0, "states_at_fermi_level_with_spin_orbit_per_eV_per_atom": 0.36, "dimensions_of_bonding": 3, "is_polar": false, "nearest_neighbours_Å": {"Pd–Ge": 2.52, "Pd–Bi": 2.82}, "neighbours": {"Pd": "3 Ge (1 at 2.52 and 2 at 2.54 Å) and 4 Bi (2 at 2.82, 1 at 2.86 and 1 at 3.03 Å)", "Ge": "3 Pd (1 at 2.52 and 2 at 2.54 Å) and 3 Ge (1 at 2.55 and 2 at 2.90 Å)", "Bi": "4 Pd (2 at 2.82, 1 at 2.86 and 1 at 3.03 Å), 3 Bi (1 at 3.31 and 2 at 3.37 Å) and 1 Ge at 3.35 Å"}, "lowest_mixture_of_other_formulas": [{"formula": "PdGe", "space_group": "Pnma", "share_of_atoms": 0.667, "formation_energy_eV_per_atom": -0.418, "structure_is_from": "the Materials Project"}, {"formula": "Bi", "share_of_atoms": 0.333}], "energy_above_that_mixture_meV_per_atom": 110}, "notes_on_the_results": {"notes": ["No lower state came from starting with parallel spins."]}, "run_times": {"relaxation_and_ground_state": ["The learned potential PET-MAD, first guess at the structure, which DFT may not use (6 atoms): 16 s on 4 vCPUs (AMD EPYC).", "Our DFT code, r²SCAN single point, 5 runs (6 atoms): from 8 s (240 k-points, light settings) to 20 s (675 k-points) on 4 vCPUs, summing to 65 s.", "Our DFT code, r²SCAN relaxation, 2 runs (6 atoms): 16 s (300 k-points, 7 steps) and 18 s (675 k-points, 6 steps) on 16 vCPUs (AMD EPYC).", "Our DFT code, r²SCAN single point with band energies (6 atoms, 360 k-points, bands at 437 k-points): 11 s on 16 vCPUs (AMD EPYC).", "Our DFT code, r²SCAN single point with density of states (6 atoms, 192 k-points, 1,536-point k-mesh for the density of states): 8 s on 16 vCPUs (AMD EPYC).", "Our DFT code, r²SCAN+SOC single point with density of states (6 atoms, 192 k-points, 1,536-point k-mesh for the density of states): 31 s on 16 vCPUs (AMD EPYC).", "Together these used 28 vCPU-minutes."]}}